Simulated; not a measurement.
{"formula": "LiZnPO4", "space_group": "R3", "property": "refractive index and optical absorption", "method": {"name": "r²SCAN by independent particles, moved to HSE06's gap, without excitons, local fields, phonons or spin–orbit coupling", "program": "dft", "known_error": "In our tests on 54 crystals with direct gaps over 1.2 eV, it missed the refractive index measured below the gap by 3% on average, while Abbe numbers were about a quarter too high, and absorption near the edge was often only half the measured."}, "notes": ["The onsets share the error of HSE06's gap. In our tests on 19 crystals other than halides to which it gave over 6 eV, HSE06 missed the measured gap, mostly an edge of absorption, by 0.65 eV on average, and was usually too narrow.", "The remaining notes are on the crystal's structure and ground state.", "The gap in r²SCAN is typically 20 to 30% too narrow, by our tests."], "values": {"refractive_index_at_long_wavelengths": 1.59, "electronic_permittivity": 2.54, "refractive_index_at_589_nm": 1.61, "refractive_index_at_589_nm_by_polarisation": {"across c": 1.6, "along c": 1.61}, "birefringence_at_long_wavelengths": 0.011, "birefringence_at_589_nm": 0.012, "abbe_number": 74, "onset_of_direct_absorption_at_1_per_μm_eV": 6.91, "onset_above_band_gap_eV": 0.65, "onset_of_direct_absorption_at_10_per_μm_eV": 7.65, "direct_absorption_at_589_nm_per_μm": 0, "efficiency_of_an_ideal_solar_cell_0.5_μm_thick_by_direct_absorption_percent": 0.0}, "structure": {"cell": {"a": 13.653, "c": 9.088}, "sites": [["Li", "9b", 0.0131, 0.2062, 0], ["Li", "9b", 0.1412, 0.6874, 0.1639], ["Zn", "9b", 0.0194, 0.2131, 0.3324], ["Zn", "9b", 0.1393, 0.6814, 0.4968], ["P", "9b", 0.0124, 0.2103, 0.6667], ["P", "9b", 0.1365, 0.6799, 0.8316], ["O", "9b", 0.006, 0.3197, 0.6659], ["O", "9b", 0.0186, 0.6688, 0.834], ["O", "9b", 0.0716, 0.2035, 0.8069], ["O", "9b", 0.0765, 0.2061, 0.5285], ["O", "9b", 0.1066, 0.214, 0.1644], ["O", "9b", 0.2012, 0.741, 0.6908], ["O", "9b", 0.2043, 0.7445, 0.9692], ["O", "9b", 0.2183, 0.1097, 0.6646]], "relaxed_in": "r²SCAN", "starting_structure": "a measured one from the Crystallography Open Database"}, "ground_state": {"method": "r²SCAN", "program": "dft", "energy_above_hull_meV_per_atom": 0, "magnetic_order": "none"}, "notes_on_the_results": {"notes": ["Every transition is moved up by 1.33 eV, which makes the least direct gap 6.26 eV, as in HSE06. That is also its band gap.", "The transition across r²SCAN's least direct gap, at Γ, is forbidden or nearly so: its Kane energy 2|p|²/m is under 0.01 eV. The first transition at that point whose mean Kane energy is 1 eV or more lies 0.95 eV higher.", "Direct absorption that is under 1 per μm, but can still matter in a thick piece, begins at the least direct gap of 6.26 eV.", "Some polarisation reaches 1 per μm at 6.89 eV, and at 7.01 eV all of them do, a spread of 0.12 eV. By axis, it is first reached at 6.89 eV across c and 7.01 eV along c.", "Up to 13 eV, the mean ε₂, smoothed by 0.1 eV, has a peak of 1.5 at 9.1 eV."]}, "run_times": {"this_property": ["HSE06 single point with band energies (42 atoms, 3×3×3 k-mesh, bands at 3 k-points): 73 s on 16 vCPUs (AMD EPYC).", "r²SCAN single point with independent-particle optics (42 atoms, 32 k-points, 244 bands, k·p interpolation between the k-points): 2.2 min on 4 vCPUs (AMD EPYC).", "r²SCAN single point with independent-particle optics (42 atoms, 32 k-points, 1 k-point for the optics, 73 empty bands): 24 s on 16 vCPUs (AMD EPYC).", "Together these used 35 vCPU-minutes."]}}